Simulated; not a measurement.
{"formula": "Mg3TeO6", "space_group": "R3", "property": "Raman spectrum", "method": {"name": "harmonic modes at Γ, from force constants, Born charges and Raman tensors by perturbation theory in r²SCAN, with Placzek's formula for a powder's areas at 532 nm and 300 K, off resonance", "program": "The DFT code, with our own scripts for the modes, their symmetries and their areas", "known_error": "In our tests on 40 insulators, half of 110 measured Raman lines were met within 1.4%, and nine in ten within 7%; the line of largest area was the one that is measured strongest in 8 of 10 crystals (whose spectra we took from memory), and no efficiency was set against a measured one."}, "notes": ["Strongest means of largest area. Widths aren't calculated, and a narrow line may stand taller.", "Only a few kinds of bond are examined in naming a mode's motion, so it may also stretch others.", "Stability away from Γ wasn't calculated.", "The values leave out spin–orbit coupling.", "The remaining notes are on the crystal's structure and ground state.", "The gap in r²SCAN is typically 20 to 30% too narrow, by our tests."], "caution": "The crystal's structure or ground state is in some doubt; see the notes after the results.", "structure": {"cell": {"a": 5.146, "c": 13.839}, "sites": [["Mg", "3a", 0, 0, 0], ["Mg", "3a", 0, 0, 0.2104], ["Mg", "3a", 0, 0, 0.4938], ["Te", "3a", 0, 0, 0.6991], ["O", "9b", 0.0352, 0.6983, 0.7698], ["O", "9b", 0.0451, 0.372, 0.2761]], "relaxed_in": "r²SCAN", "starting_structure": "a calculated one from the Open Quantum Materials Database"}, "values": {"lines_allowed_by_symmetry": 18, "strongest_line_cm-1": 719, "strongest_line_percent_of_area": 76, "strongest_line_efficiency_1e-9_per_cm_per_sr": 270, "total_efficiency_1e-9_per_cm_per_sr": 350, "lines": [{"frequency_cm-1": 224, "symmetry": "A", "area_percent_of_strongest": 2, "kinetic_energy_and_motion": "Mg 77%, Te 16%"}, {"frequency_cm-1": 269, "symmetry": "E", "area_percent_of_strongest": "<1", "kinetic_energy_and_motion": "O 62%, Mg 34%"}, {"frequency_cm-1": 289, "symmetry": "E", "area_percent_of_strongest": "<1", "kinetic_energy_and_motion": "O 46%, Mg 43%"}, {"frequency_cm-1": 294, "symmetry": "A", "area_percent_of_strongest": "<1", "kinetic_energy_and_motion": "O 57%, Mg 40%"}, {"frequency_cm-1": 311, "symmetry": "A", "area_percent_of_strongest": "<1", "kinetic_energy_and_motion": "Mg 92%"}, {"frequency_cm-1": 319, "symmetry": "E", "area_percent_of_strongest": "<1", "kinetic_energy_and_motion": "O 60%, Mg 29%"}, {"frequency_cm-1": 339, "symmetry": "E", "area_percent_of_strongest": "<1", "kinetic_energy_and_motion": "Mg 80%, O 19%"}, {"frequency_cm-1": 401, "symmetry": "E", "area_percent_of_strongest": 2, "kinetic_energy_and_motion": "Mg 55%, O 34%"}, {"frequency_cm-1": 409, "symmetry": "A", "area_percent_of_strongest": 2, "kinetic_energy_and_motion": "O 56%, Mg 35%; stretches Mg–O"}, {"frequency_cm-1": 418, "symmetry": "A", "area_percent_of_strongest": 3, "kinetic_energy_and_motion": "O 97%"}, {"frequency_cm-1": 439, "symmetry": "A", "area_percent_of_strongest": 4, "kinetic_energy_and_motion": "O 68%, Mg 20%; stretches Mg–O"}, {"frequency_cm-1": 454, "symmetry": "E", "area_percent_of_strongest": 2, "kinetic_energy_and_motion": "O 70%, Mg 23%; stretches Mg–O"}, {"frequency_cm-1": 529, "symmetry": "E", "area_percent_of_strongest": 3, "kinetic_energy_and_motion": "O 85%; stretches Mg–O"}, {"frequency_cm-1": 547, "symmetry": "A", "area_percent_of_strongest": 4, "kinetic_energy_and_motion": "O 88%"}, {"frequency_cm-1": 604, "symmetry": "E", "area_percent_of_strongest": 5, "kinetic_energy_and_motion": "O 98%; stretches Te–O and Mg–O"}, {"frequency_cm-1": 652, "symmetry": "A", "area_percent_of_strongest": 2, "kinetic_energy_and_motion": "O 92%; stretches Te–O"}, {"frequency_cm-1": 675, "symmetry": "E", "area_percent_of_strongest": 2, "kinetic_energy_and_motion": "O 94%; stretches Te–O and Mg–O"}, {"frequency_cm-1": 719, "symmetry": "A", "area_percent_of_strongest": 100, "kinetic_energy_and_motion": "O 100%; stretches Te–O"}], "optical_modes_by_where_symmetry_allows_them": {"Raman and infrared": "9A + 9E"}, "mean_electronic_permittivity": 3.23}, "ground_state": {"method": "r²SCAN", "program": "dft", "energy_above_hull_meV_per_atom": 10, "magnetic_order": "none"}, "notes_on_the_results": {"notes": ["In the vibration at 719 cm⁻¹, with the largest move of an atom taken as 0.1 Å, the first-order changes of length include +0.08 to +0.10 Å for Te–O (1.92 to 1.95 Å long, and changing most at 1.95) and −0.09 to +0.02 Å for Mg–O (2.02 to 2.20 Å long, and changing most at 2.02).", "For the three strongest lines, the sites with at least 15% of the kinetic energy are: O2 (59%) and O1 (41%) in the A line at 719 cm⁻¹; O2 (64%) and O1 (35%) in the E line at 604 cm⁻¹; O1 (63%) in the A line at 439 cm⁻¹. An element's sites are numbered in the structure's order.", "Polar modes are given at their transverse frequencies, with only the Raman area that is scattered within about 15 cm⁻¹ of those. Their longitudinal and oblique waves scatter at other frequencies, up to 771 cm⁻¹, and are left out of the lines, the total and the shares.", "The remaining notes are on the crystal's structure and ground state.", "The crystal lies 10 meV per atom above another structure of this formula, one from the Materials Project in space group R-3."]}, "run_times": {"this_property": ["r²SCAN DFPT Γ-point phonons, permittivity and Born charges with their ground state (10 atoms, 98 k-points, further k-points of its own for the field's response): 26 s on 16 vCPUs (Intel Xeon).", "r²SCAN DFPT Raman tensors and χ⁽²⁾ with their ground state (10 atoms, 3×3×3 k-mesh, 4×4×4 k-mesh for the density and further k-points of its own for the field's response): 26 s on 16 vCPUs (AMD EPYC).", "Together these used 14 vCPU-minutes."]}}